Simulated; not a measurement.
{"formula": "HfP2S6", "space_group": "Fdd2", "property": "a calculation that gave no result", "of": {"calculation": "a switching path"}, "method": {"name": "a switching path, for the crystal as relaxed in r²SCAN+rVV10", "program": "The DFT code for the ground state"}, "notes": ["The remaining notes are on the crystal's structure and ground state.", "The gap in r²SCAN+rVV10 is typically 20 to 30% too narrow, by our tests."], "structure": {"cell": {"a": 7.681, "b": 11.346, "c": 21.566}, "sites": [["Hf", "8a", 0, 0, 0], ["P", "16b", 0.1122, 0.0615, 0.1615], ["S", "16b", 0.0136, 0.2228, 0.9858], ["S", "16b", 0.0092, 0.2255, 0.1694], ["S", "16b", 0.0121, 0.2725, 0.3311]], "relaxed_in": "r²SCAN+rVV10", "starting_structure": "a calculated one from the Materials Project"}, "ground_state": {"method": "r²SCAN+rVV10", "program": "dft", "energy_above_hull_meV_per_atom": 0, "magnetic_order": "none"}, "notes_on_the_results": {"notes": ["The reference, a non-polar structure from which the polarisation would be measured, couldn't be relaxed, or changed too far as it relaxed."]}, "run_times": {"this_calculation": ["r²SCAN+rVV10 relaxation, unconverged (18 atoms, 24 k-points, 40 steps): 16 min on 16 vCPUs (Intel Xeon).", "r²SCAN+rVV10 relaxation, 2 runs (18 atoms): 2.9 min (160 k-points, 11 steps) and 3.6 min (24 k-points, 12 steps) on 16 vCPUs.", "r²SCAN+rVV10 single point (18 atoms, 225 k-points): 14 s on 16 vCPUs (AMD EPYC).", "Together these used 6.0 vCPU-hours."]}}